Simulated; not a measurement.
{"formula": "Eu2PBr", "space_group": "R-3m", "property": "electric field gradients and quadrupole couplings", "method": {"name": "r²SCAN+rVV10", "program": "dft", "known_error": "In our tests on 74 crystals, none a known magnet or with a U, 83 quadrupole couplings lay typically 10% from the measured ones, but small ones can be far off, and in four salts with nearly degenerate d orbitals Fe's Mössbauer splittings were mostly 1.6 to 3 times too large."}, "notes": ["The gradients are for atoms at rest. Vzz is the tensor's principal value of largest size. A coupling is the size of eQVzz/h, for the isotope's tabulated quadrupole moment Q (Stone, IAEA, INDC(NDS)-0833, 2021).", "Spin–orbit coupling is left out, which can move the gradients at and beside Eu. In our tests it moved some heavy elements' by next to nothing, and Bi's in Bi₂Se₃ by over half.", "We haven't compared a gradient at Eu with measurement, so the known error doesn't cover it.", "The gradients are those of the magnetic state, whose order, uneven filling of the orbitals or slight distortion can give a site a gradient or an asymmetry that the structure's symmetry forbids. Where it makes a site's atoms differ, the largest is given. An NQR line leaves out the hyperfine field of that order, which would split it.", "The remaining notes are on the crystal's structure and ground state.", "r²SCAN can make the volume of a compound of divalent Eu 5% too small."], "caution": "Some of these results are doubtful; see the notes after them.", "values": {"sites": {"Eu": {"Vzz_1e21_V_per_m2": 5.7, "asymmetry": 0.0, "isotope": "151Eu", "quadrupole_coupling_size_MHz": 125, "highest_NQR_line_MHz": 37.4}, "P": {"Vzz_1e21_V_per_m2": 1.25, "asymmetry": 0.0}, "Br": {"Vzz_1e21_V_per_m2": -2.08, "asymmetry": 0.0, "Vzz_axis": "along c", "isotope": "79Br", "quadrupole_coupling_size_MHz": 15.5, "highest_NQR_line_MHz": 7.76}}}, "structure": {"cell": {"a": 4.286, "c": 21.364}, "sites": [["Eu", "6c", 0, 0, 0.2614], ["P", "3a", 0, 0, 0], ["Br", "3b", 0, 0, 0.5]], "relaxed_in": "r²SCAN+rVV10", "starting_structure": "a measured one from the Crystallography Open Database"}, "ground_state": {"method": "r²SCAN+rVV10", "program": "dft", "energy_above_hull_meV_per_atom": 0, "magnetic_order": "ferromagnetic"}, "notes_on_the_results": {"notes": ["By Löwdin's projections, Br's p orbital along the axis of Vzz holds 1.76 electrons, and the two across it 1.77 each on average. These counts move charge from anions to cations, so they compare only between sites with like neighbours, and to about 0.03 electron. In our tests an imbalance of under 0.2 electron followed the gradient poorly.", "At Eu and P, a coarser mesh of k-points may change the gradient by up to a quarter, or by 0.04 × 10²¹ V/m² where it is small.", "The remaining notes are on the crystal's structure and ground state.", "Its volume ends 7% smaller than in the measured structure from which it began, which is beyond the usual error.", "r²SCAN puts europium's filled 4f states too high, which often closes a gap, and then makes its magnetic order unreliable. In that functional the crystal's electrons nearly fill whole bands, so the real one may well be a semiconductor.", "r²SCAN+rVV10 can choose the wrong magnetic order in a metal."]}, "run_times": {"this_property": ["r²SCAN+rVV10 single point with electric field gradients, 2 runs (4 atoms, spin-polarised): 44 s (4,000 k-points) and 78 s (8,788 k-points) on 16 vCPUs (AMD EPYC).", "r²SCAN+rVV10 single point (4 atoms, 2,048 k-points, spin-polarised): 25 s on 16 vCPUs (AMD EPYC).", "Together these used 39 vCPU-minutes."]}}